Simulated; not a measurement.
{"formula": "Mg2CrBr6", "space_group": "C2/m", "property": "magnetic ordering temperature, exchange couplings and magnons", "method": {"name": "r²SCAN+U+rVV10 (U = 1 eV on Cr) fit to collinear orders' energies, with a classical Monte Carlo", "program": "The DFT code and UppASD 6.0.2", "known_error": "On oxides and fluorides with a U it was mostly too low, and came within a quarter of the measured ordering temperature for 7 of 9 in our first test but only 1 of 11 in a second, where it gave 0.1 to 2 times the measured one, and it was far too high for a ferromagnetic iodide."}, "notes": ["These values belong to the calculated collinear order, which may well not be the real one, and another order would have others.", "The couplings are from the energies of collinear orders, with the relaxed crystal held. 14 runs were made, in cells of up to 36 atoms. The k-meshes have 12 to 27 points.", "The magnons are from linear spin-wave theory without anisotropy.", "The Curie–Weiss temperature is much rougher than an ordering temperature, and can have the wrong sign where couplings compete.", "A coupling's neighbours are the number of such pairs that an atom of its first site has, on average.", "With the same couplings, quantum spins S would have mean-field and Curie–Weiss temperatures (S + 1)/S times as large as these classical ones.", "With a U the couplings and magnons may still be too strong. Classical spins order too low, which can hide that in the temperature.", "The remaining notes are on the crystal's structure and ground state.", "In our tests on five chlorides and bromides, the gap in r²SCAN with a U was up to 1.5 eV too narrow.", "r²SCAN+U+rVV10 can choose the wrong magnetic order, or give one to a crystal that really has none."], "caution": "The crystal's structure or ground state is in some doubt; see the notes after the results.", "structure": {"cell": {"a": 16.412, "b": 3.879, "c": 7.726, "beta": 104.05}, "sites": [["Mg", "4i", 0.3369, 0, 0.6608], ["Cr", "2a", 0, 0, 0], ["Br", "4i", 0.1606, 0, 0.0918], ["Br", "4i", 0.17, 0, 0.5808], ["Br", "4i", 0.5001, 0, 0.7532]], "relaxed_in": "r²SCAN+U+rVV10 (U = 1 eV on Cr)", "starting_structure": "a calculated one from the Alexandria database"}, "values": {"neel_temperature_K": 8.6, "mean_field_temperature_K": 34, "curie_weiss_temperature_K": 31, "model_keeps_the_order": true, "magnon_bandwidth_meV": 9.2, "fastest_magnon_speed_km_per_s": 0.42, "slowest_magnon_speed_km_per_s": 0.11, "mean_spins_with_what_they_induce_μB": {"Cr": 4.0}, "chief_couplings": [{"pair": "Cr–Cr", "distance_Å": 3.88, "neighbours": 2, "spins": "parallel", "J_meV": 4.47}, {"pair": "Cr–Cr", "distance_Å": 7.73, "neighbours": 2, "spins": "opposed", "J_meV": -0.15}, {"pair": "Cr–Cr", "distance_Å": 7.76, "neighbours": 2, "spins": "parallel", "J_meV": -0.33}, {"pair": "Cr–Cr", "distance_Å": 8.43, "neighbours": 4, "spins": "parallel", "J_meV": 0.03}]}, "ground_state": {"method": "r²SCAN+U+rVV10", "program": "dft", "energy_above_hull_meV_per_atom": 14, "magnetic_order": "antiferromagnetic", "kind_of_order_is_decided_in_this_method": false}, "notes_on_the_results": {"notes": ["They are fitted to E = −Σ J e·e over pairs of unit vectors, so a positive J favours parallel spins. There are 4 couplings, out to 8.4 Å, which take in those of longer bonds. The fit misses the energies by 0.03 meV per spin, where those energies span 9.3 meV per spin.", "All of one atom's couplings add up to: Cr +8.70 meV. In such a sum each counts as positive where it favours this order. In the model, parallel spins lie 0.31 meV per spin above this order, with the structure held.", "In the model this order is stable against every small turn, so no spiral, canting or other order lies lower.", "The remaining notes are on the crystal's structure and ground state.", "The magnetic order is undecided, since the lowest states are too close to rank with confidence.", "The gap depends on the order: in r²SCAN+U+rVV10 and on the same k-points, another state, with a net moment of 4.0 μB per formula unit, has a gap that is 0.12 eV narrower."]}, "run_times": {"this_property": ["r²SCAN+U+rVV10 single point, 12 runs (spin-polarised): from 7 s (18 atoms, 24 k-points) to 35 s (36 atoms, 12 k-points) on 16 vCPUs (Intel Xeon), summing to 3.2 min.", "r²SCAN+U+rVV10 single point, 2 runs (18 atoms, 18 k-points, spin-polarised): 18 to 25 s each on 4 vCPUs (Intel Xeon).", "UppASD, classical Heisenberg Monte Carlo temperature scan with the model's ground state and spin waves (2 spins and 10 couplings per cell, supercells of some thousands of spins): 16 s on 16 vCPUs (Intel Xeon).", "Together these used 59 vCPU-minutes."]}}